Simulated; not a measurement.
{"formula": "Cs2LiScBi2", "space_group": "Ibam", "property": "relaxed structure and formation energy", "method": {"name": "r²SCAN+rVV10", "program": "our DFT code"}, "notes": ["A learned potential took the relaxation's first steps, and DFT finished it. No distortion of lower symmetry was looked for, except any that an order of spins or orbitals brings, so the crystal may be unstable against one.", "The values with spin–orbit coupling rest on a further run, with no atom moved. All the others leave it out. In our tests on six compounds, our DFT code and VASP differed by 0.01 eV per atom on average in the coupling's effect on the formation energy.", "The hull is built from a list of measured and predicted phases of these elements, in the same method. Most of those were relaxed by a learned potential and then loosely by DFT, which in a few left the potential's cell as it was.", "In our tests the cohesive energies of 22 transition metals missed by 0.4 eV per atom on average, and a compound carries its elements' errors in proportion.", "Without spin–orbit coupling, which lowers free atoms of Tl, Pb, Bi and Po, the cohesive energy is too high.", "The formation energy is relative to bcc Cs, bcc Li, hcp Sc (ferromagnetic in r²SCAN+rVV10, unlike the real metal; the moments lower that metal by about 40 meV per Sc atom) and rhombohedral Bi.", "Our list of phases has no other structure of this formula, so none was compared.", "With spin–orbit coupling a gap in r²SCAN+rVV10 is usually too narrow, so it needn't be nearer the real one than the gap without."], "caution": "Some of these results are doubtful; see the notes after them.", "values": {"formation_energy_eV_per_atom": -0.749, "energy_above_hull_meV_per_atom": 0, "cohesive_energy_eV_per_atom": 2.83, "band_gap_eV": 1.12, "gap_is_direct": true, "least_direct_gap_eV": 1.12, "density_g_per_cm3": 5.33, "volume_Å3_per_atom": 38.16, "magnetic_order": "none", "formation_energy_with_spin_orbit_eV_per_atom": -0.732, "band_gap_with_spin_orbit_eV": 0.97, "least_direct_gap_with_spin_orbit_eV": 0.97, "dimensions_of_bonding": 3, "is_polar": false, "nearest_neighbours_Å": {"Sc–Bi": 2.93, "Li–Bi": 3.04, "Cs–Bi": 3.86}, "neighbours": {"Cs": "5 Bi at 3.86 to 4.06 Å, 2 Li at 3.94 Å, 2 Sc at 4.11 Å and 6 Cs (2 at 4.40, 2 at 4.42 and 2 at 4.87 Å) [1 more Bi at 4.62 Å]", "Li": "4 Bi at 3.04 Å, 2 Sc at 3.63 Å, 2 Li at 3.64 Å and 4 Cs at 3.94 Å", "Sc": "4 Bi at 2.93 Å, 2 Li at 3.63 Å, 2 Sc at 3.64 Å and 4 Cs at 4.11 Å", "Bi": "2 Sc at 2.93 Å, 2 Li at 3.04 Å and 5 Cs at 3.86 to 4.06 Å [1 more Cs at 4.62 Å]"}, "lowest_mixture_of_other_formulas": [{"formula": "Cs3ScBi2", "space_group": "Ibam", "share_of_atoms": 0.5, "formation_energy_eV_per_atom": -0.679, "structure_is_by_analogy": true}, {"formula": "CsLi2Bi", "space_group": "Pmmn", "share_of_atoms": 0.333, "formation_energy_eV_per_atom": -0.619, "structure_is_from": "OQMD"}, {"formula": "ScBi", "space_group": "P6_3/mmc", "share_of_atoms": 0.167, "formation_energy_eV_per_atom": -0.864, "structure_is_from": "our own calculations"}], "energy_above_that_mixture_meV_per_atom": -60}, "structure": {"cell": {"a": 7.259, "b": 17.341, "c": 7.276}, "sites": [["Cs", "8j", 0.2233, 0.1783, 0], ["Li", "4a", 0, 0, 0.25], ["Sc", "4b", 0.5, 0, 0.25], ["Bi", "8j", 0.2371, 0.4123, 0]], "relaxed_in": "r²SCAN+rVV10", "before_relaxation": {"source": "a calculated one from the Alexandria database", "space_group": "Ibam", "cell": {"a": 7.357, "b": 17.738, "c": 7.378}, "sites": [["Cs", "8j", 0.2246, 0.1744, 0], ["Li", "4a", 0, 0, 0.25], ["Sc", "4b", 0.5, 0, 0.25], ["Bi", "8j", 0.2371, 0.4137, 0]]}}, "notes_on_the_results": {"notes": ["The relaxed crystal is itself among the listed phases, one from Alexandria.", "No moments survive from a start with parallel spins.", "The band gap is direct, at a point near k = (0.5, 0, 0). Here k is in the reciprocal axes of the conventional cell.", "Spin–orbit coupling narrows the gap in r²SCAN+rVV10 little, if at all. In our tests on such compounds of Pb, Bi or Po, that gap was typically 20 to 30% narrower than HSE06's, which may itself be too wide."], "on_the_method": {"known_error": "On compounds with a large volume per atom in our tests, it missed measured formation enthalpies by 0.06 eV per atom and volumes by 1.7% on average. Its competing phases and elements may have used any of our builds. Put on one zero, their energies agreed within 0.13 meV per atom in nine of ten, but about one magnetic run in fifty ended in another state."}}, "run_times": {"relaxation_and_ground_state": ["The learned potential PET-MAD, first guess at the structure, which DFT may not use (12 atoms): 14 s on 4 vCPUs (AMD EPYC).", "Our DFT code, r²SCAN+rVV10 single point, 2 runs (12 atoms): 10 s (16 k-points) and 24 s (24 k-points, spin-polarised) on 4 vCPUs (Intel Xeon).", "Our DFT code, r²SCAN+rVV10 relaxation, 2 runs (12 atoms): 7 s (75 k-points, 2 steps) and 8 s (24 k-points, 6 steps) on 16 vCPUs (AMD EPYC).", "Our DFT code, r²SCAN+rVV10 single point with band energies, 3 runs (12 atoms, 24 k-points): from 7 s (bands at 45 k-points) to 7 s (bands at 25 k-points) on 16 vCPUs (AMD EPYC), summing to 21 s.", "Our DFT code, r²SCAN+rVV10+SOC single point with band energies, 2 runs (12 atoms, 16 k-points): 19 s (with a search for the band edges over many further k-points) and 22 s (bands at 11 k-points) on 16 vCPUs (Intel Xeon).", "Together these used 24 vCPU-minutes."]}}